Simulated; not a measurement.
{"formula": "LiOsF6", "space_group": "R-3", "property": "refractive index and optical absorption", "method": {"name": "r²SCAN by independent particles, moved to HSE06's gap, without excitons, local fields, phonons or spin–orbit coupling", "program": "dft", "known_error": "We have no test on magnets, and in our tests on 54 other crystals with direct gaps over 1.2 eV, it missed the refractive index measured below the gap by 3% on average."}, "notes": ["In a magnet one shift for all transitions is crude, and those within an ion's own shell, which colour many such crystals, are missing. If p, d or f levels of Os form a band edge, spin–orbit coupling mixes them, which can brighten a weak or forbidden transition, though not one that parity forbids.", "Spin–orbit coupling, which is left out, may change the gap and this spectrum.", "The onsets share the error of HSE06's gap. In our one test on a magnet of a 4d or 5d metal HSE06's gap was about 2 eV wider than the measured one, and in 44 magnetic insulators of 3d metals it missed by 0.7 eV on average.", "The remaining notes are on the crystal's structure and ground state.", "With spin–orbit coupling a gap in r²SCAN is usually too narrow, so it needn't be nearer the real one than the gap without.", "The magnetic orders were compared without spin–orbit coupling, which is strong on Os, and can change which is lowest.", "r²SCAN can choose the wrong magnetic order, or give one to a crystal that really has none."], "caution": "Some of these results are doubtful; see the notes after them.", "structure": {"cell": {"a": 5.052, "c": 13.583}, "sites": [["Li", "3a", 0, 0, 0], ["Os", "3b", 0, 0, 0.5], ["F", "18f", 0.0117, 0.3822, 0.2471]], "relaxed_in": "r²SCAN", "starting_structure": "a calculated one from the Materials Project"}, "values": {"refractive_index_at_long_wavelengths": 1.62, "electronic_permittivity": 2.64, "refractive_index_at_589_nm": 1.65, "birefringence_at_long_wavelengths": 0.006, "birefringence_at_589_nm": 0.008, "abbe_number": 35, "onset_of_direct_absorption_at_1_per_μm_eV": 3.73, "onset_above_band_gap_eV": 0.13, "onset_of_direct_absorption_at_10_per_μm_eV": 3.85, "direct_absorption_at_589_nm_per_μm": 0, "efficiency_of_an_ideal_solar_cell_0.5_μm_thick_by_direct_absorption_percent": 0.5}, "ground_state": {"method": "r²SCAN", "program": "dft", "energy_above_hull_meV_per_atom": 0, "magnetic_order": "antiferromagnetic"}, "notes_on_the_results": {"notes": ["Every transition is moved up by 1.55 eV, which makes the least direct gap 3.67 eV, as in HSE06. The band gap in HSE06 is 3.60 eV, and without phonons nothing is absorbed between the two.", "The transition across r²SCAN's least direct gap is forbidden or nearly so: its Kane energy 2|p|²/m is under 0.01 eV. No transition at that point up to 3.0 eV higher has a mean Kane energy of 1 eV.", "The polarisations' onsets lie close together: their spread, from where one reaches 1 per μm to where all do, is 0.07 eV.", "Up to 11 eV, the mean ε₂, smoothed, has peaks of 0.48 at 3.9 eV, 7.6 at 6.8 eV, 0.33 at 8.3 eV and 2.9 at 10.3 eV.", "The order of its spins splits polarisations that the given structure makes alike, so the spread of the onsets is unsure, and the birefringence may owe something to that order.", "The remaining notes are on the crystal's structure and ground state.", "Without a U, the gap in r²SCAN of a compound with moments on an open d shell can be several times too narrow."]}, "run_times": {"this_property": ["HSE06 single point (16 atoms, 32 k-points, spin-polarised): 25 s on 16 vCPUs (AMD EPYC).", "r²SCAN single point with independent-particle optics, 2 runs (16 atoms, 216 k-points, spin-polarised): 25 s (1 k-point for the optics, 33 empty bands) and 20 min (55 empty bands) on 16 vCPUs (AMD EPYC).", "Together these used 5.4 vCPU-hours."]}}